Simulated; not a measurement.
{"formula": "MgO", "space_group": "Fm-3m", "property": "sound speeds, the Debye temperature, and rough estimates of the thermal conductivity", "method": {"name": "Christoffel's equation for sound, starting from the crystal as relaxed in vdW-DF-cx", "program": "VASP 6.6.1", "run_in": "vdW-DF-cx", "by_quantity": ["Debye temperature, longitudinal speed of sound, transverse speed of sound: vdW-DF-cx, from the elastic constants"], "in_general": "The elastic constants, from strained cells in the ground state's own method, give the speeds and the Debye temperature. Cahill's model gives the conductivity of a glass, and Slack's formula a rough one for the crystal, with no scattering calculated and the anharmonicity guessed from Poisson's ratio. In our test on 51 measured crystals, with r²SCAN's elastic constants, Slack's was typically off by a factor of 2.6, either way. The ground state's own program gives the stresses. Our own scripts fit the elastic constants to them, and apply the published formulas."}, "structure": {"cell": {"a": 4.23}, "sites": [["Mg", "4a", 0, 0, 0], ["O", "4b", 0.5, 0.5, 0.5]], "relaxed_in": "vdW-DF-cx", "starting_structure": "a measured one from the Crystallography Open Database"}, "values": {"longitudinal_sound_speed_of_a_polycrystal_in_km/s": 9.51, "shear_sound_speed_of_a_polycrystal_in_km/s": 5.95, "Debye_mean_of_the_sound_speeds_in_km/s": 6.53, "highest_sound_speed_in_any_direction_in_km/s": 9.89, "lowest_sound_speed_in_any_direction_in_km/s": 5.34, "acoustic_impedance_of_a_polycrystal_in_MRayl": 33.6, "Debye_temperature_from_the_elastic_constants_in_K": 920, "least_lattice_thermal_conductivity_at_300_K_by_Cahill's_model_in_W/(m_K)": 1.71, "lattice_thermal_conductivity_at_300_K_by_Slack's_formula_in_W/(m_K)": 159.3}, "notes_on_the_results": {"notes": ["Sound, from the elastic constants by VASP's vdW-DF-cx: in a polycrystal 9.51 km/s lengthwise and 5.95 in shear, from a bulk modulus of 153 GPa, a shear modulus of 125 GPa and a density of 3.54 g/cm³. Its acoustic impedance is 33.6 MRayl.", "The three waves' speeds in km/s are 9.01, 6.40 and 6.40 along a. Over all directions they range from 5.34 to 9.89.", "Debye temperature: 920 K, from a mean speed of 6.53 km/s, which is over the single crystal's directions and weights the slowest waves most.", "Cahill's model gives 1.71 W/(m K) at 300 K for the conductivity that its lattice would have as a glass, which is roughly the least that it could have.", "Slack's formula gives 160 W/(m K) at 300 K, for 2 atoms in the primitive cell and a Grüneisen parameter of 1.21, which is only guessed from Poisson's ratio, 0.18. No scattering of phonons was calculated."]}, "run_times": {"this_calculation": ["The learned potential PET-OMat, finite-difference Hessian to precondition DFT's relaxation, 2 runs (2 atoms): 1 s each on 4 vCPUs (AMD EPYC).", "VASP, vdW-DF-cx relaxation in a fixed cell for the elastic constants, 2 runs (2 atoms, 10×10×10 k-mesh, 1 step): 20 s each on 16 vCPUs.", "Together these used 11 vCPU-minutes."]}}